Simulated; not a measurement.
{"formula": "SrNbSi2O7", "space_group": "C2", "property": "refractive index and optical absorption", "method": {"name": "r²SCAN by independent particles, moved to HSE06's gap, without excitons, local fields, phonons or spin–orbit coupling", "program": "dft", "known_error": "We have no test on magnets, and in our tests on 54 other crystals with direct gaps over 1.2 eV, it missed the refractive index measured below the gap by 3% on average."}, "notes": ["The onsets share the error of HSE06's gap. In our one test on a magnet of a 4d or 5d metal HSE06's gap was about 2 eV wider than the measured one, and in 44 magnetic insulators of 3d metals it missed by 0.7 eV on average.", "Coordinates of k are in the reciprocal axes of the conventional cell.", "The remaining notes are on the crystal's structure and ground state.", "r²SCAN can choose the wrong magnetic order, or give one to a crystal that really has none."], "caution": "Some of these results are doubtful; see the notes after them.", "values": {"refractive_index_at_long_wavelengths": 1.81, "electronic_permittivity": 3.28, "refractive_index_at_589_nm": 1.89, "refractive_index_at_589_nm_by_polarisation": {"at 46° from c": 1.86, "along b": 1.88, "at 37° from a": 1.93}, "birefringence_at_long_wavelengths": 0.056, "birefringence_at_589_nm": 0.067, "abbe_number": null, "onset_of_direct_absorption_at_1_per_μm_eV": 2.39, "onset_above_band_gap_eV": 0.14, "onset_of_direct_absorption_at_10_per_μm_eV": 2.43, "direct_absorption_at_589_nm_per_μm": 0, "efficiency_of_an_ideal_solar_cell_0.5_μm_thick_by_direct_absorption_percent": 7.9}, "structure": {"cell": {"a": 6.96, "b": 8.612, "c": 4.672, "beta": 98.6}, "sites": [["Sr", "2a", 0, 0, 0], ["Nb", "2a", 0, 0.6016, 0], ["Si", "4c", 0.2109, 0.2758, 0.4279], ["O", "2b", 0, 0.2056, 0.5], ["O", "4c", 0.1387, 0.7821, 0.2772], ["O", "4c", 0.1763, 0.4358, 0.2456], ["O", "4c", 0.2134, 0.6403, 0.7779]], "relaxed_in": "r²SCAN", "starting_structure": "a calculated one from the Alexandria database"}, "ground_state": {"method": "r²SCAN", "program": "dft", "energy_above_hull_meV_per_atom": 65, "magnetic_order": "ferromagnetic", "kind_of_order_is_decided_in_this_method": false}, "notes_on_the_results": {"notes": ["Every transition is moved up by 1.38 eV, which makes the least direct gap 2.39 eV, as in HSE06. The band gap in HSE06 is 2.25 eV, and without phonons nothing is absorbed between the two.", "The transition across r²SCAN's least direct gap, at a point near k = (0.2, 0, 0.3), is weak: its Kane energy 2|p|²/m is 0.03 eV, as a mean over polarisations. No transition at that point up to 3.0 eV higher has a mean Kane energy of 1 eV. But absorption is strong just above that gap, so the transition across the least direct gap doesn't describe the edge.", "Up to 9 eV, the mean ε₂, smoothed by 0.1 eV, has peaks of 0.91 at 2.5 eV and 2.4 at 7.3 eV.", "The mean index doesn't rise from 656 nm to 486, where it is 1.86 and 1.63, so it has no Abbe number.", "Sunlight (AM1.5G) offers 9.8 mA/cm² above the band gap of 2.25 eV, of which a film 500 nm thick on a mirror, with no reflection at its front, absorbs 4.5 by direct transitions. With only the radiative loss of a perfect absorber with that gap, a film's efficiency would be 7.9%. That is as uncertain as the absorption near the edge.", "The shift exceeds the gap that it corrects, so the strength of the absorption near the edge is uncertain. Where that absorption is strong, the index is uncertain too, even at long wavelengths. In a magnet one shift for all transitions is crude, and those within an ion's own shell, which colour many such crystals, are missing.", "The remaining notes are on the crystal's structure and ground state.", "The magnetic order is undecided, since the lowest states are too close to rank with confidence.", "The gap depends on the order: in r²SCAN and on the same k-points, another state, with opposed spins and no net moment, has a gap that is 0.08 eV wider.", "Without a U, the gap in r²SCAN of a compound with moments on an open d shell can be several times too narrow."]}, "run_times": {"this_property": ["HSE06 single point with band energies (11 atoms, 54 k-points, bands at 6 k-points, spin-polarised): 27 s on 16 vCPUs (AMD EPYC).", "r²SCAN single point with independent-particle optics (11 atoms, 288 k-points, 79 bands, k·p interpolation between the k-points, spin-polarised): 45 s on 16 vCPUs (AMD EPYC).", "r²SCAN single point with independent-particle optics (11 atoms, 288 k-points, 1 k-point for the optics, 25 empty bands, spin-polarised): 32 s on 16 vCPUs (AMD EPYC).", "Together these used 28 vCPU-minutes."]}}